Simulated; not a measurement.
{"formula": "Gd2SiI2", "space_group": "P-3m1", "property": "refractive index and optical absorption", "method": {"name": "r²SCAN+rVV10 by independent particles, moved to HSE06's gap, without excitons, local fields, phonons or spin–orbit coupling", "program": "dft", "known_error": "We have no test on magnets, and in our tests on 54 other crystals with direct gaps over 1.2 eV, it missed the refractive index measured below the gap by 3% on average."}, "notes": ["In a magnet one shift for all transitions is crude, and those within an ion's own shell, which colour many such crystals, are missing. Local fields would lower the index and the absorption most for light polarised perpendicular to its layers. In our tests on four layered semiconductors, that index less the one within the layers was 0.2 to 0.6 too high, so a large birefringence may be half the real one, and a small one many times too small or of the wrong sign. If p, d or f levels of I form a band edge, spin–orbit coupling mixes them, which can brighten a weak or forbidden transition, though not one that parity forbids, and can shrink the spread between polarisations. r²SCAN+rVV10 misplaces the f levels of Gd, so the transitions from or to them are unreliable.", "Spin–orbit coupling, which is left out, narrows the band gap by an estimated 0.05 eV, and may move the onsets by as much.", "The remaining notes are on the crystal's structure and ground state.", "r²SCAN+rVV10 can choose the wrong magnetic order, or give one to a crystal that really has none."], "caution": "Some of these results are doubtful; see the notes after them.", "values": {"refractive_index_at_long_wavelengths": 3.63, "electronic_permittivity": 13.2, "refractive_index_at_589_nm": 2.38, "refractive_index_at_589_nm_by_polarisation": {"across c": 1.76, "along c": 3.36}, "birefringence_at_long_wavelengths": 1.13, "birefringence_at_589_nm": 1.619, "abbe_number": null, "onset_of_direct_absorption_at_1_per_μm_eV": 0.68, "onset_above_band_gap_eV": 0.29, "onset_of_direct_absorption_at_10_per_μm_eV": 0.77, "direct_absorption_at_589_nm_per_μm": 23, "efficiency_of_an_ideal_solar_cell_0.5_μm_thick_by_direct_absorption_percent": 8.6}, "structure": {"cell": {"a": 4.239, "c": 10.657}, "sites": [["Gd", "2d", "1/3", "2/3", 0.1482], ["Si", "1a", 0, 0, 0], ["I", "2d", "1/3", "2/3", 0.6627]], "relaxed_in": "r²SCAN+rVV10", "starting_structure": "a calculated one from the Open Quantum Materials Database"}, "ground_state": {"method": "r²SCAN+rVV10", "program": "dft", "energy_above_hull_meV_per_atom": 0, "magnetic_order": "antiferromagnetic"}, "notes_on_the_results": {"notes": ["Every transition is moved up by 0.17 eV, which makes the least direct gap 0.41 eV, as in HSE06. That is also its band gap, to within 0.02 eV.", "The transition across r²SCAN+rVV10's least direct gap is forbidden or nearly so: its Kane energy 2|p|²/m is under 0.01 eV. The first transition at that point whose mean Kane energy is 1 eV or more lies 0.29 eV higher.", "Some polarisation reaches 1 per μm at 0.66 eV, and at 1.16 eV all of them do, a spread of 0.50 eV. By axis, it is first reached at 0.68 eV across c and 1.16 eV along c.", "Up to 7 eV, the mean ε₂, smoothed by 0.1 eV, has peaks of 14 at 0.9 eV, 6.9 at 4.6 eV and 8.3 at 6.2 eV.", "Light of 589 nm lies above the direct gap, so the index there is the real part of a complex one, which we haven't tested and which can change fast with the wavelength. The mean index doesn't rise from 656 nm to 486, where it is 2.49 and 2.26, so it has no Abbe number.", "Sunlight (AM1.5G) offers 67.0 mA/cm² above the band gap of 0.40 eV, of which a film 500 nm thick on a mirror, with no reflection at its front, absorbs 62.0. With only the radiative loss of a perfect absorber with that gap, a film's efficiency would be 8.6%.", "The order of its spins splits polarisations that the given structure makes alike, so the spread of the onsets is unsure, and the birefringence may owe something to that order.", "Where absorption is strong near so narrow a direct gap, a small error in that gap changes the index greatly, even at long wavelengths. So the index, the permittivity and any birefringence may be far off.", "The onsets share the error of HSE06's gap. In our tests on 27 semiconductors to which it gave under 1 eV, HSE06 missed the measured gap by 0.2 eV on average.", "The remaining notes are on the crystal's structure and ground state.", "In r²SCAN+rVV10, a gap as narrow as this crystal's is often half the real one, or less."]}, "run_times": {"this_property": ["HSE06 single point with band energies, 3 runs (10 atoms, 30 k-points, spin-polarised): from 56 s (bands at 9 k-points) to 1.8 min (bands at 6 k-points) on 16 vCPUs, summing to 4.2 min.", "PBEsol+U single point, 2 runs (10 atoms, 8 k-points, spin-polarised): 7 to 11 s each on 4 vCPUs.", "PBEsol+U search for the lowest filling of the orbitals (10 atoms, 8 k-points, spin-polarised, light settings): 26 s on 4 vCPUs (AMD EPYC).", "r²SCAN+rVV10 single point with independent-particle optics (10 atoms, 288 k-points, 180 bands, k·p interpolation between the k-points, spin-polarised): 3.0 min on 16 vCPUs (Intel Xeon).", "r²SCAN+rVV10 single point with independent-particle optics (10 atoms, 288 k-points, 1 k-point for the optics, 62 empty bands, spin-polarised): 89 s on 16 vCPUs (Intel Xeon).", "Together these used 2.4 vCPU-hours."]}}